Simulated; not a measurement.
{"formula": "La2CuIn", "space_group": "Fm-3m", "property": "optical response and colour of a metal", "method": {"name": "r²SCAN", "program": "dft", "known_error": "In our tests on 21 metals, its reflectance near 633 nm missed the measured one by 4 percentage points in the median, but by 19 to 28 in copper, TiN and AuAl₂, and in an earlier test by 38 in VN."}, "notes": ["The spectrum is that of independent particles, without local fields or spin–orbit coupling. The free electrons' damping isn't calculated, but taken as 0.1 eV. The transitions between bands are smeared by 0.1 eV, and their lifetimes, which would smooth peaks and dips, are left out.", "A reflectance is a flat surface's at normal incidence, and the colour is that of its mirror reflection in daylight. They and ε are means over polarisations. The film is free-standing and has that mean ε, and the sunlight is AM1.5G. The sphere is far smaller than the wavelength, and a value for a range is a mean over photon energy. The dip is the lowest clear local minimum from 390 to 750 nm, and its place is only rough.", "r²SCAN puts the filled d bands of Cu too high, so any transitions from them begin too low, in a true metal by some tenths of an eV. These are the figures of the magnetic order that is given, and can change much with that order. The plasma energy and colour can be far off if the moments are false. r²SCAN misplaces the f levels of La, so the transitions from or to them are unreliable.", "The lowest plasmon is taken as the first energy at which ε₁ rises through zero with an ε₂ under 2, or under 5 if that zero is sharp. The strongest peak of energy loss can lie far higher. Over 8 eV ε₁ often grazes zero, so the plasmon can be many eV wide, and another zero could have counted. Its energy hasn't been tested against measurement."], "caution": "The crystal's structure or ground state is in some doubt; see the notes after the results.", "values": {"unscreened_plasma_energy_of_free_electrons_eV": 2.7, "lowest_plasmon_eV": 10.7, "interband_onset_eV": null, "reflectance_percent": {"450 nm": 51, "550 nm": 57, "633 nm": 53, "650 nm": 52}, "permittivity_at_633_nm": {"ε1": -0.03, "ε2": 19}, "dip_in_reflectance": {"wavelength_nm": 650, "reflectance_percent": 52}, "interband_ε2": {"0.5 eV": 39, "0.75 eV": 67, "1 eV": 35, "1.25 eV": 28, "1.5 eV": 25, "2 eV": 19, "3 eV": 10, "5 eV": 6.2}, "plasmonic_quality_−ε1/ε2_at_633_nm": 0.0, "colour_CIELAB": {"L*": 80, "a*": -6, "b*": 4, "C*": 7}, "sunlight_absorbed_by_an_opaque_piece_percent": 42, "daylight_through_a_10_nm_film_percent": 24, "absorption_of_a_small_sphere_in_water_um2_per_um3": {"400 to 700 nm": 19, "700 to 1350 nm": 5.6}, "mean_interband_ε2_from_800_to_2500_nm": 41}, "structure": {"cell": {"a": 7.688}, "sites": [["La", "8c", 0.25, 0.25, 0.25], ["Cu", "4a", 0, 0, 0], ["In", "4b", 0.5, 0.5, 0.5]], "relaxed_in": "r²SCAN", "starting_structure": "a calculated one from the Alexandria database"}, "ground_state": {"method": "r²SCAN", "program": "dft", "energy_above_hull_meV_per_atom": 109, "magnetic_order": "ferromagnetic", "kind_of_order_is_decided_in_this_method": false}, "notes_on_the_results": {"notes": ["The mean ε₁ first rises through zero at 0.38 eV, but with an ε₂ of 50 that is too damped to count as a plasmon. The lowest zero that is sharp, or has little loss, is the plasmon at 10.70 eV.", "Up to 8 eV, the mean ε₂ of the transitions between bands has a local peak of 73 at 0.7 eV. It is already over 1 at 0.3 eV, the lowest energy that is looked at, so no onset is given. A clear window, in which it stays under 1 just above the plasmon, is looked for only where the plasmon lies under 5 eV.", "Between 0.5 and 5 eV, a small sphere of it in water absorbs with its most prominent peak at 4.60 eV, where its cross-section for each volume is 70 μm² per μm³ and ε is −1.8 + 6.6i. By 5 eV that cross-section has risen further, to 84. The sphere's plasmon needs ε₁ near −3.5 and a small ε₂.", "The remaining notes are on the crystal's structure and ground state.", "DFT often gives a metal weak moments that the real one lacks, so this one's may not be real."]}, "run_times": {"this_property": ["r²SCAN single point with independent-particle optics (4 atoms, 12×12×12 k-mesh, 85 bands, k·p interpolation between the k-points, spin-polarised): 1.7 min on 4 vCPUs (Intel Xeon)."]}}